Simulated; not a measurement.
{"formula": "La5FeZn2", "space_group": "Pbam", "property": "electric field gradients and quadrupole couplings", "method": {"name": "r²SCAN", "program": "dft", "known_error": "In our tests on 74 crystals, none a known magnet or with a U, 83 quadrupole couplings lay typically 10% from the measured ones, but small ones can be far off, and in four salts with nearly degenerate d orbitals Fe's Mössbauer splittings were mostly 1.6 to 3 times too large."}, "notes": ["The gradients are for atoms at rest. Vzz is the tensor's principal value of largest size. A coupling is the size of eQVzz/h, for the isotope's tabulated quadrupole moment Q (Stone, IAEA, INDC(NDS)-0833, 2021). A site's number counts its element's sites in the structure's order.", "The gradients are those of the magnetic state, whose order, uneven filling of the orbitals or slight distortion can give a site a gradient or an asymmetry that the structure's symmetry forbids. Where it makes a site's atoms differ, the largest is given. An NQR line leaves out the hyperfine field of that order, which would split it.", "The remaining notes are on the crystal's structure and ground state.", "r²SCAN puts the magnetic metals Cr, Fe and Co too low in energy beside many of their compounds, so one that has been made can seem unstable, most of all where that element is among its competing phases.", "r²SCAN can give a metal moments that are too large, or that the real one lacks, and can choose the wrong order."], "caution": "Some of these results are doubtful; see the notes after them.", "values": {"sites": {"La1": {"Vzz_1e21_V_per_m2": 9.39, "asymmetry": 0.88, "Vzz_axis": "at 56° to its shortest bond (to Zn)", "isotope": "139La", "quadrupole_coupling_size_MHz": 46.8, "highest_NQR_line_MHz": 9.18}, "La2": {"Vzz_1e21_V_per_m2": 9.63, "asymmetry": 0.9, "Vzz_axis": "at 12° to its shortest bond (to Fe)", "isotope": "139La", "quadrupole_coupling_size_MHz": 48.0, "highest_NQR_line_MHz": 9.4}, "La3": {"Vzz_1e21_V_per_m2": -4.91, "asymmetry": 0.52, "Vzz_axis": "towards a neighbouring Zn", "isotope": "139La", "quadrupole_coupling_size_MHz": 24.5, "highest_NQR_line_MHz": 5.09}, "Fe": {"Vzz_1e21_V_per_m2": 4.22, "asymmetry": 0.42}, "Zn": {"Vzz_1e21_V_per_m2": -2.31, "asymmetry": 0.69, "isotope": "67Zn", "quadrupole_coupling_size_MHz": 6.8, "highest_NQR_line_MHz": 1.89}}}, "structure": {"cell": {"a": 7.133, "b": 12.006, "c": 5.336}, "sites": [["La", "2a", 0, 0, 0], ["La", "4g", 0.1412, 0.3035, 0], ["La", "4h", 0.1642, 0.6033, 0.5], ["Fe", "2c", 0, 0.5, 0], ["Zn", "4h", 0.1045, 0.8634, 0.5]], "relaxed_in": "r²SCAN", "starting_structure": "a calculated one from the Alexandria database"}, "ground_state": {"method": "r²SCAN", "program": "dft", "energy_above_hull_meV_per_atom": 103, "magnetic_order": "antiferromagnetic"}, "notes_on_the_results": {"notes": ["At Fe and Zn, a coarser mesh of k-points may change the gradient by up to a quarter, or by 0.04 × 10²¹ V/m² where it is small.", "Where the asymmetry is near 1, Vzz's sign and axis say little.", "The remaining notes are on the crystal's structure and ground state.", "The crystal's relaxation moved far from the starting structure."]}, "run_times": {"this_property": ["r²SCAN single point with electric field gradients, 2 runs (32 atoms, spin-polarised): 66 s (60 k-points) and 86 s (120 k-points) on 16 vCPUs (AMD EPYC)."]}}